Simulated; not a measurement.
{"formula": "HfIn", "space_group": "P2/m", "property": "orbital make-up of the electronic states", "method": {"name": "r²SCAN, with Löwdin's projections of the states", "program": "our DFT code", "known_error": "In our tests on 61 crystals, our DFT code and VASP agreed within 0.05 eV on a centre and 1 point on a share nine times in ten, but another choice of orbitals often changes a share by 10 to 60% of itself, and typically moves a centre by 0.1 eV, or by 0.3 for an early metal's d and 0.7 for a metal's p."}, "notes": ["Our DFT code projects the states on free atoms' orbitals, made orthogonal by Löwdin's method, and our own script averages over energy, so counts and shares are approximate.", "A shell's centre is the mean energy of the middle 80% of its filled states, over all its element's atoms, and its marks are the means around their 10% and 90% points. Its count includes its share of the bonds, so a formally empty shell has one too.", "Energies are from the Fermi level, and states are counted down to −17 eV. A shell may have gaps between its marks, so its centre is a mean and needn't be a level. Weight in a distant band can pull a mark far out, and the centre too.", "Densities of states are of both spins, and are converged to about 5%, except beside narrow peaks and in dips. Those at the Fermi level are averaged over about 0.1 eV, so beside a steep edge they take in its tail.", "The rest of the states lies in shells that aren't named, such as most elements' outer s, or in no orbital, as between the atoms. Most metals' empty p shells aren't projected on, so their neighbours' counts and shares take in part of that weight.", "These states are calculated without spin–orbit coupling, which would split Hf 5d and In 5p."], "values": {"filled_shells": {"Hf 5d": {"electrons_per_atom": 3.1, "centre_eV": -1.76, "lower_mark_eV": -5.3, "upper_mark_eV": -0.3}, "In 5s": {"electrons_per_atom": 1.0, "centre_eV": -6.38, "lower_mark_eV": -8.9, "upper_mark_eV": -2.9}, "In 5p": {"electrons_per_atom": 2.2, "centre_eV": -3.22, "lower_mark_eV": -7.1, "upper_mark_eV": -1.0}}, "states_at_the_fermi_level_per_eV_per_atom": 0.72, "mean_states_per_eV_per_atom_in_ranges_from_the_fermi_level": {"−1.5 to 0 eV": 0.72, "−0.3 to 0 eV": 0.78, "0 to 0.3 eV": 0.58, "0 to 1.5 eV": 0.55}, "shares_at_the_fermi_level_percent": {"Hf 5d": 77, "In 5p": 15, "In 5s": 1, "the rest": 7}, "states_at_the_fermi_level_per_eV_per_atom_of_its_element": {"Hf 5d": 1.1, "In 5s": 0.018, "In 5p": 0.21}}, "structure": {"cell": {"a": 5.386, "b": 3.128, "c": 7.862, "beta": 103.2}, "sites": [["Hf", "1a", 0, 0, 0], ["Hf", "2m", 0.2135, 0, 0.6735], ["In", "1e", 0.5, 0.5, 0], ["In", "2n", 0.278, 0.5, 0.3373]], "relaxed_in": "r²SCAN", "starting_structure": "a calculated one from the Alexandria database"}, "ground_state": {"method": "r²SCAN", "program": "our DFT code", "energy_above_hull_meV_per_atom": 60, "magnetic_order": "none"}, "notes_on_the_results": {"notes": ["Within 1.5 eV of the Fermi level the density of states, per eV and atom and averaged over about 0.1 eV, is highest (0.84) at −0.40 eV. Within 1.5 eV of the Fermi level it is lowest (0.45) at +0.35 eV.", "The remaining notes are on the crystal's structure and ground state.", "The crystal lies 60 meV per atom above another structure of this formula, one built by analogy with a form of ZrIn, in space group P4/mmm."]}, "run_times": {"this_property": ["Our DFT code, r²SCAN single point with density of states (6 atoms, 385 k-points, 2,457-point k-mesh for the density of states): 41 s on 16 vCPUs (Intel Xeon)."]}}